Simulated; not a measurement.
{"material": "amorphous SiO₂/largely crystalline HfO₂ with an oxide layer of 50% B and 50% Ca, at 10.9×10¹⁴ cations/cm²", "family": "thinner and thicker dipole layers between amorphous silica and largely crystalline hafnia", "design": {"dopant": "B", "codopant": "Ca", "share": 50, "cations": 12}, "added_cations_1e14_per_cm2": {"B": 5.44, "Ca": 5.44}, "method": "Learned potentials made this structure. NEP89 quenched the two films, and PET-MAD relaxed them, and then, with every mass set to 25 u, melted the middle of the stack at 5000 K, held it at 3200 K for 4.5 ps, cooled it to 1400 K in 9 ps and then to 100 K, and relaxed it. r²SCAN at 500 eV (PAW, Γ point, dipole correction) then relaxed it for up to 12 steps, towards 0.12 eV/Å. Atoms tagged 0 stayed where the potentials put them, and those tagged 2 moved as one body. The undoped stacks' and crystalline oxides' values were calculated beforehand in the DFT code, with the same PAW files. A threshold shift is the vacuum step of a blank, which is the same stack with a layer of HfO₂, less this stack's. The blank's layer has as many cations as this one. What HSE06 adds to the blank is taken from a blank with eight. No cell was tested for whether bonds still join the silica to the hafnia.", "check_against_measurements": "At this dose the method failed its check. With La, Al and Y, mean shifts from the blank were 0.37 V off, where predicting no shift gives 0.29, though the three came out in the measured order. From the stack with no layer, which wasn't the check's zero, they were 0.20 V off. The measured values were interpolated or scaled from other doses, and the other elements and quantities are unchecked at this one. No measured shift was compared for B. No measured shift was compared for Ca.", "limits": "There is no silicon channel, gate metal or fixed charge, and the layer was put at the interface by hand. The potentials have no explicit long-range electrostatics. PET-MAD's energies favour large dipoles more than r²SCAN's do, so it probably exaggerates differences between layers. The slab's free faces can set its gap. The melt's height is fixed by an assumed volume for each oxide, which the added thickness mostly repeats.", "note": "This is one small glass. Its step scatters from glass to glass by 0.6 to 1.2 V, depending on the layer, so only the mean of many is a prediction. A state's shares are as the DFT code divides it among the atoms, and another division would give other shares.", "zero_of_the_shifts": "The blank only adds HfO₂ to HfO₂, which should shift nothing, yet its vacuum step lies 0.41 ± 0.05 V from that of the stack with no layer, for an unknown cause. So the zero of these shifts is unsure by about that much, and those from the blank were mostly more negative than the measured ones.", "threshold_shift_of_all_cells_V": {"mean": -0.853, "standard_error": 0.074, "cells": 128, "mean_from_the_stack_with_no_layer": -0.443}, "r2SCAN": {"vacuum_step_hafnia_less_silica_eV": 0.036, "slab_gap_eV": 4.162, "highest_filled_state_shares": {"O": 0.96, "Si": 0.0, "Hf": 0.04, "Ca": 0.0, "B": 0.0}, "lowest_empty_state_shares": {"O": 0.61, "Si": 0.11, "Hf": 0.1, "Ca": 0.15, "B": 0.02}, "threshold_shift_V": -1.779, "largest_force_left_eV_per_angstrom": 0.602, "dopants": {"B": {"effective_coordination_number": 3.11, "oxygen_bond_angstrom": 1.387, "share_of_its_oxygens_on_Si": 0.44, "share_of_its_oxygens_on_Hf": 0.39}, "Ca": {"effective_coordination_number": 4.61, "oxygen_bond_angstrom": 2.341, "share_of_its_oxygens_on_Si": 0.54, "share_of_its_oxygens_on_Hf": 0.33}}, "Si_O_Si_bridges": 41, "oxygens_on_one_Si": 14, "O_O_bonds": 0}, "structure_from_the_learned_potentials": {"cell_angstrom": [10.5, 10.5, 30.0], "elements": "O O O O Si O O Si Si Si O O Si O O O O Si Si O O O O O Si Si O Si O O O O O Si Si Si O Si Si Si Si O O O O O O Si O O O O O O O O O O Si Si Si O O Si O O Si O O O Si O O O O O Hf O O Hf O O O O Hf O O O O O O O Hf O Hf O Hf O O Hf O O Hf Hf Hf Hf O Hf Hf O O Hf O O Hf O O O O O O Hf Hf O Hf O O O O O Hf Hf Hf O O Hf O Hf O O Hf O O O O Ca O O Ca O O B B B Ca O Ca O B O B O O B O Ca O O Ca O O", "tags": "101101000001100010010001011001010111111110001101100101011110111010010001211112222122122111112211122211121112211212122121211121121212222212211222111111111111111111111111111", "positions_angstrom": [[2.187, 6.106, 10.635], [8.428, 9.501, 7.593], [1.26, 2.634, 9.75], [0.192, 4.011, 14.659], [6.46, 1.243, 6.117], [7.424, 6.67, 12.005], [7.334, 5.438, 5.834], [0.918, 10.482, 6.631], [5.293, 10.36, 8.361], [8.407, 6.592, 6.292], [3.147, 2.494, 6.2], [7.024, 3.464, 11.777], [7.462, 8.328, 11.575], [2.041, 4.934, 6.17], [6.105, 4.55, 8.083], [6.341, 0.931, 7.709], [5.096, 10.314, 9.946], [0.314, 2.493, 8.444], [7.405, 8.448, 8.289], [1.764, 10.065, 10.3], [0.814, 1.424, 7.353], [8.409, 8.034, 5.462], [5.873, 8.886, 7.9], [4.747, 5.337, 10.186], [0.693, 5.272, 7.038], [4.684, 9.229, 11.08], [5.407, 1.371, 12.177], [3.574, 0.929, 6.245], [9.287, 2.164, 8.837], [5.393, 2.78, 9.849], [3.861, 0.274, 7.721], [3.598, 9.819, 12.15], [2.281, 0.068, 5.733], [0.554, 9.402, 9.435], [1.372, 9.684, 14.57], [1.354, 4.467, 13.623], [10.025, 5.458, 10.248], [0.772, 6.355, 9.842], [9.066, 1.212, 10.169], [6.75, 3.613, 13.424], [2.12, 10.434, 11.826], [7.872, 6.982, 7.784], [10.147, 10.115, 5.682], [5.003, 0.852, 5.447], [5.954, 8.841, 12.004], [0.321, 7.924, 9.979], [0.218, 3.897, 7.702], [6.255, 2.11, 11.097], [2.062, 1.548, 11.987], [9.927, 5.966, 6.267], [1.153, 6.205, 8.265], [4.106, 7.905, 10.351], [7.592, 0.254, 5.456], [1.162, 9.821, 12.961], [3.555, 4.084, 8.21], [7.495, 1.212, 10.482], [2.011, 8.125, 14.78], [7.486, 5.048, 13.803], [0.923, 2.518, 11.34], [6.264, 4.364, 6.452], [3.746, 6.414, 10.982], [9.736, 10.294, 9.782], [1.462, 6.081, 13.698], [4.898, 4.13, 9.124], [9.925, 1.87, 11.402], [6.743, 2.852, 6.002], [3.355, 4.049, 6.585], [0.978, 3.893, 12.171], [0.94, 9.397, 7.835], [4.732, 4.597, 5.896], [8.635, 9.6, 5.984], [7.515, 8.271, 9.919], [4.584, 9.535, 22.738], [0.596, 7.994, 20.724], [3.186, 0.77, 20.948], [5.994, 4.417, 20.241], [7.549, 8.574, 18.368], [7.353, 0.789, 24.498], [2.055, 9.533, 22.532], [0.813, 2.535, 24.12], [7.353, 7.791, 24.509], [3.362, 7.908, 20.915], [7.352, 4.284, 24.504], [4.91, 4.289, 24.546], [5.362, 0.43, 18.165], [4.909, 7.783, 24.549], [4.588, 2.537, 22.733], [8.709, 7.566, 20.804], [7.501, 0.066, 18.443], [4.43, 1.206, 16.654], [0.221, 2.647, 19.426], [5.722, 8.987, 17.525], [6.058, 2.536, 24.126], [9.831, 9.535, 22.741], [9.592, 4.287, 18.868], [4.65, 4.46, 17.22], [7.234, 2.596, 20.405], [4.911, 0.788, 24.549], [7.304, 6.044, 22.549], [6.056, 9.535, 24.13], [0.106, 6.869, 15.519], [0.884, 0.259, 17.908], [4.263, 7.818, 18.596], [0.808, 6.036, 24.122], [1.889, 2.248, 20.474], [2.177, 9.532, 20.333], [5.55, 2.05, 19.417], [3.47, 7.786, 23.018], [6.052, 6.036, 24.13], [8.535, 4.291, 20.819], [2.465, 0.215, 15.196], [8.717, 7.787, 23.031], [2.967, 4.12, 20.787], [7.302, 9.537, 22.545], [7.255, 5.994, 20.382], [4.587, 6.038, 22.73], [10.165, 4.289, 24.551], [0.689, 0.461, 20.528], [2.106, 7.789, 24.496], [9.842, 4.19, 16.838], [9.833, 6.039, 22.737], [2.064, 6.297, 20.319], [9.634, 0.848, 19.223], [8.492, 1.016, 20.874], [3.473, 4.287, 23.014], [8.21, 5.839, 18.597], [5.092, 3.834, 13.516], [2.06, 2.538, 22.532], [8.455, 8.126, 16.74], [2.106, 4.283, 24.489], [4.324, 3.923, 19.145], [3.475, 0.786, 23.015], [8.721, 4.288, 23.029], [10.166, 0.787, 24.549], [9.835, 2.539, 22.737], [0.811, 9.533, 24.122], [0.6, 5.422, 19.395], [8.723, 0.787, 23.026], [2.106, 0.784, 24.486], [3.729, 5.896, 19.216], [2.289, 1.298, 17.004], [2.057, 6.042, 22.536], [10.164, 7.784, 24.553], [7.308, 2.542, 22.543], [8.557, 9.068, 12.398], [0.352, 8.484, 17.227], [4.376, 6.861, 16.799], [10.473, 9.748, 15.315], [4.799, 1.53, 14.236], [2.93, 2.424, 18.695], [8.355, 2.566, 18.765], [1.135, 6.989, 14.685], [7.268, 6.37, 13.366], [9.831, 8.194, 20.28], [8.569, 5.966, 15.968], [6.993, 2.392, 14.372], [4.463, 7.581, 14.274], [2.824, 3.858, 14.017], [0.267, 3.649, 15.987], [1.252, 2.808, 16.379], [4.418, 5.545, 16.453], [4.102, 6.392, 12.526], [2.159, 7.944, 18.729], [4.06, 4.444, 14.13], [4.269, 5.436, 15.06], [7.94, 5.241, 10.21], [3.797, 9.89, 18.906], [7.022, 7.282, 14.318], [8.474, 9.185, 14.586], [9.551, 9.054, 19.206], [6.133, 7.459, 19.55]]}, "structure_after_r2SCAN": {"cell_angstrom": [10.5, 10.5, 30.0], "elements": "O O O O Si O O Si Si Si O O Si O O O O Si Si O O O O O Si Si O Si O O O O O Si Si Si O Si Si Si Si O O O O O O Si O O O O O O O O O O Si Si Si O O Si O O Si O O O Si O O O O O Hf O O Hf O O O O Hf O O O O O O O Hf O Hf O Hf O O Hf O O Hf Hf Hf Hf O Hf Hf O O Hf O O Hf O O O O O O Hf Hf O Hf O O O O O Hf Hf Hf O O Hf O Hf O O Hf O O O O Ca O O Ca O O B B B Ca O Ca O B O B O O B O Ca O O Ca O O", "tags": "101101000001100010010001011001010111111110001101100101011110111010010001211112222122122111112211122211121112211212122121211121121212222212211222111111111111111111111111111", "positions_angstrom": [[2.176, 6.084, 10.605], [8.428, 9.501, 7.593], [1.285, 2.628, 9.719], [0.339, 4.127, 14.505], [6.46, 1.243, 6.117], [7.453, 6.776, 11.924], [7.334, 5.438, 5.834], [0.918, 10.482, 6.631], [5.293, 10.36, 8.361], [8.407, 6.592, 6.292], [3.147, 2.494, 6.2], [7.185, 3.46, 11.72], [7.467, 8.424, 11.545], [2.041, 4.934, 6.17], [6.105, 4.55, 8.083], [6.341, 0.931, 7.709], [5.074, 10.308, 9.942], [0.314, 2.493, 8.444], [7.405, 8.448, 8.289], [1.806, 10.126, 10.256], [0.814, 1.424, 7.353], [8.409, 8.034, 5.462], [5.873, 8.886, 7.9], [4.744, 5.359, 10.168], [0.693, 5.272, 7.038], [4.674, 9.263, 11.101], [5.456, 1.418, 12.193], [3.574, 0.929, 6.245], [9.287, 2.164, 8.837], [5.413, 2.808, 9.876], [3.861, 0.274, 7.721], [3.579, 9.844, 12.153], [2.281, 0.068, 5.733], [0.584, 9.428, 9.436], [1.374, 9.819, 14.477], [1.412, 4.66, 13.439], [10.006, 5.495, 10.217], [0.759, 6.376, 9.83], [9.082, 1.211, 10.174], [6.756, 3.809, 13.318], [2.129, 10.504, 11.788], [7.872, 6.982, 7.784], [10.147, 10.115, 5.682], [5.003, 0.852, 5.447], [5.941, 8.874, 12.018], [0.382, 7.953, 9.997], [0.218, 3.897, 7.702], [6.314, 2.139, 11.112], [2.12, 1.62, 11.957], [9.927, 5.966, 6.267], [1.153, 6.205, 8.265], [4.098, 7.89, 10.459], [7.592, 0.254, 5.456], [1.098, 9.939, 12.871], [3.555, 4.084, 8.21], [7.506, 1.193, 10.47], [1.962, 8.24, 14.621], [7.594, 5.19, 13.698], [0.947, 2.559, 11.309], [6.264, 4.364, 6.452], [3.713, 6.379, 10.952], [9.759, 10.301, 9.773], [1.325, 6.283, 13.423], [4.898, 4.13, 9.124], [9.963, 1.876, 11.388], [6.743, 2.852, 6.002], [3.355, 4.049, 6.585], [0.99, 3.973, 12.04], [0.94, 9.397, 7.835], [4.732, 4.597, 5.896], [8.635, 9.6, 5.984], [7.499, 8.35, 9.901], [4.473, 9.829, 22.417], [0.502, 8.273, 20.391], [3.065, 1.045, 20.598], [5.896, 4.692, 19.945], [7.481, 8.842, 18.138], [7.242, 1.083, 24.177], [1.944, 9.827, 22.211], [0.702, 2.829, 23.799], [7.241, 8.085, 24.188], [3.248, 8.239, 20.566], [7.241, 4.578, 24.183], [4.798, 4.583, 24.225], [5.366, 0.713, 17.854], [4.798, 8.077, 24.228], [4.477, 2.831, 22.412], [8.602, 7.847, 20.458], [7.459, 0.343, 18.14], [4.393, 1.528, 16.398], [0.134, 2.897, 19.103], [5.694, 9.246, 17.198], [5.946, 2.83, 23.806], [9.72, 9.829, 22.42], [9.529, 4.541, 18.616], [4.577, 4.706, 16.926], [7.105, 2.898, 20.105], [4.799, 1.082, 24.228], [7.192, 6.338, 22.228], [5.945, 9.829, 23.809], [-0.024, 7.074, 15.253], [1.104, 0.264, 17.974], [4.194, 8.1, 18.317], [0.696, 6.33, 23.802], [1.782, 2.531, 20.184], [2.011, 9.867, 19.929], [5.449, 2.32, 19.115], [3.358, 8.079, 22.697], [5.941, 6.33, 23.809], [8.448, 4.574, 20.523], [2.532, 0.293, 15.046], [8.605, 8.081, 22.71], [2.855, 4.42, 20.473], [7.191, 9.831, 22.224], [7.156, 6.253, 20.079], [4.475, 6.332, 22.409], [10.054, 4.583, 24.23], [0.525, 0.797, 20.364], [1.995, 8.083, 24.175], [9.854, 4.368, 16.607], [9.721, 6.333, 22.416], [2.009, 6.571, 20.011], [9.51, 1.126, 19.008], [8.339, 1.29, 20.581], [3.361, 4.581, 22.694], [8.106, 6.052, 18.289], [5.188, 4.188, 13.066], [1.948, 2.832, 22.211], [8.426, 8.333, 16.561], [1.995, 4.576, 24.168], [4.228, 4.196, 18.842], [3.363, 1.08, 22.694], [8.609, 4.582, 22.709], [10.054, 1.081, 24.228], [9.724, 2.833, 22.416], [0.7, 9.827, 23.801], [0.519, 5.735, 19.072], [8.612, 1.081, 22.706], [1.994, 1.078, 24.165], [3.692, 6.174, 18.934], [2.317, 1.373, 16.88], [1.945, 6.336, 22.215], [10.052, 8.078, 24.232], [7.197, 2.835, 22.222], [8.553, 9.231, 12.306], [0.296, 8.578, 17.076], [4.313, 7.108, 16.526], [10.511, 9.971, 15.275], [4.556, 2.091, 14.106], [2.829, 2.723, 18.401], [8.247, 2.844, 18.494], [1.027, 7.156, 14.449], [7.333, 6.497, 13.292], [9.737, 8.488, 19.984], [8.475, 6.142, 15.848], [6.824, 2.674, 14.383], [4.51, 7.909, 14.278], [2.965, 4.267, 13.728], [0.252, 3.71, 15.809], [1.04, 2.682, 16.208], [4.452, 5.793, 16.139], [3.996, 6.269, 12.548], [2.114, 8.147, 18.396], [4.175, 5.071, 13.53], [4.557, 5.744, 14.759], [7.942, 5.226, 10.241], [3.744, 10.202, 18.518], [7.071, 7.43, 14.211], [8.527, 9.373, 14.497], [9.458, 9.381, 18.943], [6.05, 7.738, 19.27]]}, "run_times": ["melt and quench of 2 cells with the learned potential PET-MAD, 64 runs (171 atoms): 2,069 to 6,524 s each on 4 vCPUs (AMD EPYC, Intel Xeon).", "r²SCAN relaxation, 128 runs (171 atoms): 123 to 849 s each on 16 vCPUs (AMD EPYC, Intel Xeon).", "HSE06 single point, 4 runs (171 atoms): 473 to 707 s each on 16 vCPUs (AMD EPYC)."]}